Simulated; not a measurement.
{"material": "amorphous SiO₂/largely crystalline HfO₂ with an oxide layer of V", "family": "dipole layers between amorphous silica and largely crystalline hafnia", "design": {"dopant": "V", "codopant": null, "share": 50}, "added_cations_1e14_per_cm2": {"V": 7.26}, "method": "Learned potentials made this structure. NEP89 quenched the two films, and PET-MAD relaxed them, and then, with every mass set to 25 u, melted the middle of the stack at 5000 K, held it at 3200 K for 4.5 ps, cooled it to 1400 K in 9 ps and then to 100 K, and relaxed it. r²SCAN at 500 eV (PAW, Γ point, dipole correction) then relaxed it for up to 12 steps, towards 0.12 eV/Å. Atoms tagged 0 stayed where the potentials put them, and those tagged 2 moved as one body. The undoped stacks' and crystalline oxides' values were calculated beforehand in the DFT code, with the same PAW files. A threshold shift is the vacuum step of a blank, which is the same stack with a layer of HfO₂, less this stack's.", "check_against_measurements": "This method missed its check: for six elements, differences between mean shifts were 0.32 V off, where 0.25 was allowed and predicting no change gives 0.44. That supports a large change's direction, and not its size. The other quantities are unchecked. No measured shift was compared for V.", "limits": "There is no silicon channel, gate metal or fixed charge, and the layer was put at the interface by hand. The potentials have no explicit long-range electrostatics. PET-MAD's energies favour large dipoles more than r²SCAN's do, so it probably exaggerates differences between layers. The slab's free faces can set its gap. The melt's height is fixed by an assumed volume for each oxide, which the added thickness mostly repeats.", "note": "This is one small glass. Its step scatters from glass to glass by 0.6 to 1.2 V, depending on the layer, so only the mean of many is a prediction. A state's shares are as the DFT code divides it among the atoms, and another division would give other shares.", "zero_of_the_shifts": "The blank only adds HfO₂ to HfO₂, which should shift nothing, yet its vacuum step lies 0.26 ± 0.05 V from that of the stack with no layer, for an unknown cause. So the zero of these shifts is unsure by about that much, and those from the blank were mostly more negative than the measured ones.", "threshold_shift_of_all_cells_V": {"mean": -0.254, "standard_error": 0.067, "cells": 125, "mean_from_the_stack_with_no_layer": 0.003}, "left_out_of_the_mean_because": "the gap was under 0.2 eV", "r2SCAN": {"vacuum_step_hafnia_less_silica_eV": -2.712, "slab_gap_eV": 0.031, "highest_filled_state_shares": {"O": 0.95, "Si": 0.05, "Hf": 0.0, "V": 0.0}, "lowest_empty_state_shares": {"O": 0.23, "Si": 0.0, "Hf": 0.03, "V": 0.74}, "threshold_shift_V": 1.324, "largest_force_left_eV_per_angstrom": 0.096, "dopants": {"V": {"effective_coordination_number": 3.87, "oxygen_bond_angstrom": 1.723, "share_of_its_oxygens_on_Si": 0.17, "share_of_its_oxygens_on_Hf": 0.6}}, "Si_O_Si_bridges": 45, "oxygens_on_one_Si": 6, "O_O_bonds": 0}, "structure_from_the_learned_potentials": {"cell_angstrom": [10.5, 10.5, 30.0], "elements": "O O O Si O O Si Si O O O O O O Si O O Si Si O O O Si O O Si Si Si Si O O O Si Si O O O O O O O O O Si O Si O O O O O O Si Si Si O Si O Si O Si O O Si O Si Si O O O O O O O Hf O O O Hf O O O Hf O O O O Hf Hf Hf O Hf Hf Hf O Hf Hf O Hf O Hf Hf O O O Hf Hf O O O O O Hf O O O Hf O O O Hf Hf O Hf O Hf Hf O O O O O O O O O Hf O O O O O O O O O V O V V O V O O O O O O V O O O V O O O V O V O O O", "tags": "0010101110110011100001100000111101010111100011001100110001111111000011002121222112111212221121211121112122122111121222122221211111122211222212121111111111111111111111111111", "positions_angstrom": [[1.993, 1.491, 8.912], [4.124, 2.274, 7.515], [1.468, 9.904, 11.911], [9.264, 4.665, 5.99], [8.612, 8.954, 10.102], [5.684, 2.677, 5.483], [4.858, 10.138, 9.563], [3.91, 4.483, 10.97], [8.211, 0.947, 10.334], [8.797, 4.752, 7.545], [7.29, 8.896, 12.477], [0.957, 5.846, 9.89], [2.145, 7.383, 7.975], [10.11, 0.345, 8.667], [6.055, 6.149, 9.587], [9.757, 9.129, 12.408], [3.365, 3.615, 9.734], [0.971, 0.713, 7.904], [4.201, 2.12, 5.909], [4.209, 0.537, 5.547], [8.827, 8.846, 6.0], [4.716, 3.356, 11.824], [8.689, 10.327, 9.248], [0.707, 1.694, 6.621], [6.186, 9.282, 5.98], [2.077, 8.446, 6.742], [9.853, 7.606, 6.31], [4.667, 9.713, 6.368], [4.757, 1.752, 11.631], [3.588, 9.537, 10.412], [7.068, 6.902, 10.672], [6.691, 4.684, 9.185], [0.854, 7.152, 8.939], [8.751, 2.333, 10.962], [7.365, 2.613, 7.614], [4.793, 5.728, 10.545], [4.688, 10.034, 7.956], [5.017, 1.202, 10.104], [1.074, 7.22, 12.214], [0.661, 8.389, 9.999], [3.389, 1.054, 12.129], [10.065, 7.369, 7.936], [2.804, 2.816, 5.336], [7.881, 3.848, 8.532], [5.845, 1.198, 12.69], [7.134, 1.921, 13.315], [1.689, 9.894, 7.347], [1.978, 3.761, 7.613], [0.12, 4.81, 12.2], [5.697, 7.051, 8.35], [3.549, 8.567, 6.067], [7.71, 10.076, 8.003], [3.049, 10.01, 11.86], [1.239, 5.765, 11.5], [2.926, 2.761, 8.482], [8.186, 3.61, 5.317], [1.425, 3.113, 6.228], [6.094, 9.339, 10.178], [8.501, 9.63, 13.273], [8.214, 0.714, 13.526], [7.251, 8.481, 10.875], [10.179, 2.128, 11.739], [3.868, 5.58, 18.634], [0.543, 8.639, 11.589], [9.304, 6.249, 5.574], [7.235, 2.443, 5.992], [7.643, 9.903, 6.393], [7.726, 0.898, 5.701], [8.856, 3.364, 9.741], [2.667, 5.106, 11.798], [0.268, 4.088, 5.657], [0.856, 7.983, 5.758], [8.344, 4.71, 24.63], [6.949, 8.192, 20.694], [1.8, 2.957, 24.254], [4.389, 4.502, 15.149], [8.342, 1.21, 24.626], [0.329, 9.958, 22.869], [9.715, 8.207, 23.155], [4.176, 1.186, 21.034], [3.759, 8.193, 20.855], [0.327, 2.959, 22.867], [7.95, 6.511, 20.581], [8.165, 8.302, 17.019], [6.815, 2.839, 19.119], [3.052, 9.965, 22.671], [4.224, 2.896, 19.116], [1.801, 9.958, 24.256], [1.801, 6.456, 24.25], [7.052, 6.457, 24.258], [1.079, 8.638, 14.952], [2.721, 2.994, 20.501], [4.467, 8.21, 23.153], [5.581, 1.277, 19.48], [3.095, 8.21, 24.622], [8.017, 9.872, 20.614], [8.219, 6.3, 17.158], [9.335, 6.584, 19.016], [7.048, 2.957, 24.255], [9.725, 4.79, 17.305], [10.407, 1.153, 18.818], [2.991, 6.301, 20.453], [0.652, 1.209, 24.682], [5.497, 3.845, 17.23], [3.095, 4.707, 24.621], [9.715, 1.208, 23.155], [3.315, 4.034, 17.269], [5.904, 8.212, 24.683], [5.577, 2.957, 22.865], [9.529, 8.102, 20.988], [9.42, 1.147, 20.902], [1.655, 1.286, 20.162], [8.198, 2.915, 20.616], [3.053, 6.459, 22.667], [1.659, 4.688, 20.912], [5.579, 6.46, 22.868], [4.462, 1.207, 23.155], [0.654, 4.711, 24.68], [1.277, 6.689, 19.431], [8.303, 9.958, 22.672], [7.05, 9.958, 24.255], [9.713, 4.708, 23.155], [8.345, 8.208, 24.628], [5.624, 4.56, 19.324], [0.654, 8.205, 24.681], [0.203, 4.869, 19.388], [2.934, 10.055, 20.559], [6.877, 1.124, 20.979], [8.902, 0.765, 17.315], [9.472, 9.751, 19.156], [9.45, 4.763, 21.0], [8.301, 6.458, 22.672], [0.329, 6.457, 22.861], [5.903, 4.708, 24.68], [9.7, 2.989, 19.23], [1.825, 3.711, 18.664], [4.466, 4.708, 23.151], [5.901, 1.207, 24.681], [3.048, 2.954, 22.668], [3.094, 1.21, 24.63], [4.27, 4.722, 20.997], [8.299, 2.962, 22.671], [3.33, 1.995, 16.755], [5.581, 9.959, 22.862], [6.886, 6.014, 18.644], [3.437, 7.257, 15.176], [10.069, 8.29, 15.789], [8.926, 9.202, 14.804], [0.15, 3.786, 16.163], [0.196, 3.263, 13.01], [3.949, 0.005, 18.726], [5.926, 4.141, 15.577], [6.943, 4.711, 20.861], [1.297, 9.109, 19.955], [7.767, 2.878, 12.151], [0.214, 8.301, 17.516], [6.721, 2.832, 14.619], [1.709, 4.499, 16.087], [3.045, 0.408, 17.211], [6.57, 0.056, 16.207], [3.422, 9.85, 15.9], [6.989, 5.502, 15.762], [7.677, 10.082, 17.241], [3.538, 9.055, 13.13], [6.818, 10.263, 18.828], [0.301, 2.363, 16.937], [2.862, 8.636, 14.702], [9.867, 3.496, 14.612], [0.025, 8.207, 19.287], [1.462, 0.232, 17.656], [9.711, 6.725, 15.535], [1.673, 2.908, 13.387]]}, "structure_after_r2SCAN": {"cell_angstrom": [10.5, 10.5, 30.0], "elements": "O O O Si O O Si Si O O O O O O Si O O Si Si O O O Si O O Si Si Si Si O O O Si Si O O O O O O O O O Si O Si O O O O O O Si Si Si O Si O Si O Si O O Si O Si Si O O O O O O O Hf O O O Hf O O O Hf O O O O Hf Hf Hf O Hf Hf Hf O Hf Hf O Hf O Hf Hf O O O Hf Hf O O O O O Hf O O O Hf O O O Hf Hf O Hf O Hf Hf O O O O O O O O O Hf O O O O O O O O O V O V V O V O O O O O O V O O O V O O O V O V O O O", "tags": "0010101110110011100001100000111101010111100011001100110001111111000011002121222112111212221121211121112122122111121222122221211111122211222212121111111111111111111111111111", "positions_angstrom": [[1.993, 1.491, 8.912], [4.124, 2.274, 7.515], [1.544, 9.757, 12.071], [9.264, 4.665, 5.99], [8.636, 8.999, 10.153], [5.684, 2.677, 5.483], [4.839, 10.027, 9.544], [4.041, 4.31, 11.022], [8.174, 0.979, 10.249], [8.797, 4.752, 7.545], [7.328, 8.626, 12.473], [1.008, 5.838, 9.9], [2.145, 7.383, 7.975], [10.11, 0.345, 8.667], [6.023, 6.087, 9.605], [9.838, 8.675, 12.516], [3.461, 3.58, 9.722], [0.971, 0.713, 7.904], [4.201, 2.12, 5.909], [4.209, 0.537, 5.547], [8.827, 8.846, 6.0], [4.769, 3.118, 11.866], [8.691, 10.324, 9.232], [0.707, 1.694, 6.621], [6.186, 9.282, 5.98], [2.077, 8.446, 6.742], [9.853, 7.606, 6.31], [4.667, 9.713, 6.368], [4.883, 1.524, 11.634], [3.52, 9.441, 10.326], [7.186, 6.836, 10.518], [6.642, 4.663, 9.088], [0.854, 7.152, 8.939], [8.871, 2.281, 10.863], [7.365, 2.613, 7.614], [4.984, 5.553, 10.761], [4.688, 10.034, 7.956], [4.965, 1.086, 10.075], [1.404, 7.116, 12.224], [0.67, 8.338, 10.057], [3.651, 0.717, 12.314], [10.065, 7.369, 7.936], [2.804, 2.816, 5.336], [7.881, 3.848, 8.532], [6.156, 0.947, 12.433], [7.421, 1.529, 13.207], [1.689, 9.894, 7.347], [1.978, 3.761, 7.613], [0.24, 4.702, 12.194], [5.43, 7.028, 8.505], [3.549, 8.567, 6.067], [7.71, 10.076, 8.003], [3.142, 9.772, 11.857], [1.372, 5.631, 11.476], [2.926, 2.761, 8.482], [8.186, 3.61, 5.317], [1.425, 3.113, 6.228], [6.068, 9.256, 10.23], [8.562, 9.199, 13.339], [8.447, 0.31, 13.502], [7.277, 8.398, 10.838], [10.406, 2.016, 11.369], [3.896, 4.448, 18.384], [0.651, 8.493, 11.646], [9.304, 6.249, 5.574], [7.235, 2.443, 5.992], [7.643, 9.903, 6.393], [7.726, 0.898, 5.701], [8.841, 3.434, 9.767], [2.77, 4.947, 11.79], [0.268, 4.088, 5.657], [0.856, 7.983, 5.758], [8.418, 3.573, 24.328], [7.05, 7.096, 20.441], [1.874, 1.821, 23.952], [4.277, 3.576, 15.037], [8.416, 0.074, 24.324], [0.402, 8.822, 22.567], [9.789, 7.071, 22.853], [4.279, 0.049, 20.719], [3.866, 7.054, 20.576], [0.4, 1.823, 22.565], [8.008, 5.394, 20.297], [8.143, 7.319, 16.855], [6.857, 1.739, 18.826], [3.125, 8.828, 22.369], [4.289, 1.774, 18.803], [1.875, 8.822, 23.954], [1.875, 5.32, 23.948], [7.125, 5.321, 23.956], [0.941, 7.806, 14.729], [2.798, 1.849, 20.202], [4.541, 7.073, 22.85], [5.661, 0.145, 19.135], [3.169, 7.074, 24.32], [8.103, 8.779, 20.289], [8.253, 5.349, 16.912], [9.398, 5.513, 18.751], [7.121, 1.821, 23.953], [9.72, 3.781, 17.008], [10.504, 0.113, 18.508], [3.045, 5.181, 20.154], [0.726, 0.072, 24.38], [5.576, 2.877, 16.991], [3.169, 3.571, 24.319], [9.788, 0.072, 22.853], [3.369, 2.894, 17.015], [5.978, 7.075, 24.381], [5.651, 1.82, 22.562], [9.626, 6.998, 20.698], [9.495, 0.062, 20.626], [1.74, 0.135, 19.893], [8.246, 1.8, 20.317], [3.127, 5.323, 22.364], [1.731, 3.554, 20.615], [5.653, 5.323, 22.566], [4.536, 0.071, 22.853], [0.728, 3.574, 24.378], [1.342, 5.554, 19.129], [8.376, 8.822, 22.369], [7.124, 8.822, 23.953], [9.787, 3.572, 22.853], [8.419, 7.072, 24.326], [5.692, 3.458, 19.072], [0.728, 7.069, 24.379], [0.274, 3.763, 19.115], [3.047, 8.912, 20.235], [6.953, 0.008, 20.651], [8.881, -0.185, 17.152], [9.634, 8.7, 18.9], [9.52, 3.665, 20.713], [8.375, 5.322, 22.37], [0.403, 5.321, 22.559], [5.976, 3.572, 24.377], [9.741, 1.918, 18.941], [1.851, 2.507, 18.395], [4.54, 3.571, 22.848], [5.975, 0.071, 24.379], [3.122, 1.817, 22.366], [3.167, 0.073, 24.328], [4.334, 3.587, 20.716], [8.373, 1.825, 22.369], [3.431, 0.866, 16.427], [5.655, 8.823, 22.56], [6.948, 4.936, 18.428], [3.287, 6.325, 14.324], [10.022, 7.411, 15.604], [8.81, 8.634, 14.874], [0.205, 2.802, 15.919], [0.391, 3.022, 12.744], [4.014, -1.127, 18.385], [5.882, 3.407, 15.4], [7.009, 3.582, 20.609], [1.436, 7.943, 19.654], [8.105, 2.662, 12.255], [0.226, 7.192, 17.219], [6.903, 2.24, 14.574], [1.754, 3.516, 15.943], [3.094, -0.727, 16.862], [6.473, -0.766, 16.017], [3.315, 8.669, 15.574], [6.804, 4.832, 15.603], [7.697, 9.131, 16.853], [3.657, 8.58, 12.877], [6.913, 9.134, 18.522], [0.304, 1.306, 16.572], [2.692, 7.747, 14.106], [10.037, 2.755, 14.307], [0.088, 7.112, 19.038], [1.507, -0.821, 17.338], [9.565, 5.883, 15.2], [1.892, 2.69, 13.014]]}, "run_times": ["melt and quench of 2 cells with the learned potential PET-MAD, 64 runs (172 atoms): 2,081 to 5,936 s each on 4 vCPUs (AMD EPYC, Intel Xeon).", "r²SCAN relaxation, 128 runs (172 atoms): 104 to 733 s each on 16 vCPUs (AMD EPYC, Intel Xeon).", "HSE06 single point, 4 runs (172 atoms): 557 to 805 s each on 16 vCPUs (AMD EPYC)."]}